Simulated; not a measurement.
{"formula": "BaNbAs", "space_group": "P4/nmm", "property": "one free layer's structure and bands, and the energy to peel it off the crystal", "method": {"name": "r²SCAN+rVV10", "program": "dft", "known_error": "Layers with moments or a Hubbard U are all but untested against measurement, and in our tests of r²SCAN+rVV10 on others its exfoliation energies lay within the wide scatter of measurements for three crystals and 35% under the one measurement for a fourth, and of gapless layers only graphene has been compared, whose work function it put 0.3 eV too low."}, "notes": ["The layer's values leave out spin–orbit coupling.", "r²SCAN can give a metal moments that the real one lacks, so the layer's may be false, and so may the bands that it has with them.", "The layer was relaxed with about 14 Å of vacuum between its images, keeping its symmetry, and wasn't tested for distortions or unstable vibrations. Its cell is converged to about 0.3% by its stress, with any steps made between relaxations in fixed cells.", "The space group and the ground state are the bulk crystal's, as are the sizes of the errors in the later notes, though their warnings about the method hold for the layer too."], "caution": "Some of these results are doubtful; see the notes after them.", "values": {"exfoliation_energy_meV_per_Å2": 45.7, "exfoliation_energy_meV_per_atom": 124, "layer_band_gap_eV": 0.0, "layer_states_at_fermi_level_per_eV_per_atom": 0.49, "layer_work_function_eV": 3.09, "layer_magnetic_order": "ferromagnetic", "layer_net_moment_μB_per_formula_unit": 0.46, "layer_thickness_between_outermost_nuclei_Å": 6.57, "layer_strain_when_freed_percent": 0.4, "layer_spacing_in_the_crystal_Å": 11.07, "shortest_contact_between_layers_Å": 5.22}, "structure": {"free_layer": {"layer_group_in_its_standard_setting": "p4/nmm", "cell": {"a": 4.054, "b": 4.054, "gamma": 90.0}, "columns": ["element", "x", "y", "height_Å"], "atoms": [["Ba", 0.5, 0.5, -3.285], ["Ba", 0.0, 0.0, 3.285], ["Nb", 0.0, 0.5, 0.0], ["Nb", 0.5, 0.0, 0.0], ["As", 0.0, 0.0, -1.784], ["As", 0.5, 0.5, 1.784]], "relaxed_in": "r²SCAN+rVV10"}, "bulk_crystal": {"origin_choice": 2, "cell": {"a": 4.039, "c": 11.071}, "sites": [["Ba", "2c", 0.25, 0.25, 0.3024], ["Nb", "2a", 0.75, 0.25, 0], ["As", "2c", 0.25, 0.25, 0.8385]], "relaxed_in": "r²SCAN+rVV10", "starting_structure": "a calculated one from the Alexandria database"}}, "ground_state": {"method": "r²SCAN+rVV10", "program": "dft", "energy_above_hull_meV_per_atom": 107, "magnetic_order": "none"}, "notes_on_the_results": {"notes": ["Those differ slightly, which adds to the error of any difference between the runs, and can by itself fail a check.", "Unlike the crystal, the free layer has moments, from a start with parallel spins, which alone was tried.", "The shortest contact between the crystal's layers is Ba–Ba, which may be partly a chemical bond, unlike those in the van der Waals crystals of our tests."]}, "run_times": {"this_property": ["r²SCAN+rVV10 single point (6 atoms, 1,176 k-points): 41 s on 4 vCPUs (Intel Xeon).", "r²SCAN+rVV10 single point (6 atoms, 1,176 k-points): 11 s on 16 vCPUs (AMD EPYC).", "r²SCAN+rVV10 single point, 4 runs (6 atoms, 196 k-points, cell with vacuum): from 40 s to 2.6 min (spin-polarised) on 4 vCPUs (Intel Xeon), summing to 7.4 min.", "r²SCAN+rVV10 relaxation in a fixed cell, 3 runs (6 atoms, 196 k-points, spin-polarised, cell with vacuum, 4 steps): 42 to 69 s each on 16 vCPUs, summing to 3.0 min.", "r²SCAN+rVV10 single point with band energies (6 atoms, 196 k-points, bands at 96 k-points, spin-polarised, cell with vacuum): 28 s on 16 vCPUs (AMD EPYC).", "Together these used 90 vCPU-minutes."]}}